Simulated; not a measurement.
{"formula": "SrInSn3", "space_group": "Pnma", "property": "Bader charges", "method": {"name": "r²SCAN, with Bader's analysis of the density", "program": "our DFT code", "known_error": "In our tests on over 100 crystals, our DFT code's and VASP's mean charges of an element differed by 0.01 e in the median, and by about 0.3 e at most, in perchlorates, where our DFT code's match a calculation with all the electrons."}, "notes": ["Sites are numbered by element in the order of the structure's list, and are given only where an element's atoms differ by 0.05 e or more.", "A Bader charge is not an oxidation state: in a salt it's usually smaller, and in an alloy it also counts how the atoms share the space.", "Our own script averages the atoms' charges, and gives any maximum of the density on a bond between two like atoms of a non-metal or metalloid to those atoms.", "Electrons between the atoms, as in an electride, count as an atom's unless the density has a maximum there.", "The values leave out spin–orbit coupling.", "The remaining notes are on the crystal's structure and ground state.", "r²SCAN puts grey tin, the reference for Sn, about 0.1 eV per atom too far below white tin, the metal (against the real difference in Mehl et al., arXiv:2010.07168). So a metal's formation energy can be about 0.1 eV too high for each Sn atom, as our fit to measured intermetallics also finds, with a wide scatter. That changes its energy above the hull only where elemental Sn is a competing phase."], "structure": {"cell": {"a": 6.847, "b": 12.976, "c": 6.825}, "sites": [["Sr", "4a", 0, 0, 0], ["In", "4c", 0.1788, 0.25, 0.1548], ["Sn", "4c", 0.3616, 0.25, 0.6648], ["Sn", "8d", -0.0161, 0.6125, 0.5037]], "relaxed_in": "r²SCAN", "starting_structure": "a calculated one from the Alexandria database"}, "values": {"mean_charges_e": {"Sr": 1.4, "In": -0.01, "Sn": -0.46}, "charges_of_unlike_sites_e": {"Sn1": -0.21, "Sn2": -0.59}, "mean_basin_volumes_Å3": {"Sr": 22.3, "In": 27.7, "Sn": 33.9}}, "ground_state": {"method": "r²SCAN", "program": "our DFT code", "energy_above_hull_meV_per_atom": 116, "magnetic_order": "none"}, "run_times": {"this_property": ["Our DFT code, r²SCAN single point with Bader charges (20 atoms, 150 k-points): 31 s on 16 vCPUs (Intel Xeon)."]}}